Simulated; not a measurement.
{"formula": "Ba3CrHf2O9", "space_group": "C2/m", "property": "magnetic ordering temperature, exchange couplings and magnons", "method": {"name": "r²SCAN+U (U = 1 eV on Cr) fit to collinear orders' energies, with a classical Monte Carlo", "program": "The DFT code and UppASD 6.0.2", "known_error": "On oxides and fluorides with a U it was mostly too low, and came within a quarter of the measured ordering temperature for 7 of 9 in our first test but only 1 of 11 in a second, where it gave 0.1 to 2 times the measured one, and it was far too high for a ferromagnetic iodide."}, "notes": ["The couplings are from the energies of collinear orders, with the relaxed crystal held. 15 runs were made, in cells of up to 60 atoms. The k-meshes have 24 to 45 points.", "The magnons are from linear spin-wave theory without anisotropy.", "The Curie–Weiss temperature is much rougher than an ordering temperature, and can have the wrong sign where couplings compete.", "A coupling's neighbours are the number of such pairs that an atom of its first site has, on average.", "With the same couplings, quantum spins S would have mean-field and Curie–Weiss temperatures (S + 1)/S times as large as these classical ones.", "With a U the couplings and magnons may still be too strong. Classical spins order too low, which can hide that in the temperature.", "The values leave out spin–orbit coupling.", "The remaining notes are on the crystal's structure and ground state.", "r²SCAN+U can choose the wrong magnetic order, or give one to a crystal that really has none.", "With a U, an order of the d orbitals can distort a crystal far more than it really does."], "caution": "Some of these results are doubtful; see the notes after them.", "values": {"neel_temperature_K": 15, "mean_field_temperature_K": 27, "curie_weiss_temperature_K": -25, "model_keeps_the_order": true, "magnon_bandwidth_meV": 7.2, "fastest_magnon_speed_km_per_s": 4.9, "slowest_magnon_speed_km_per_s": 0.98, "mean_spins_with_what_they_induce_μB": {"Cr": 2.0}, "chief_couplings": [{"pair": "Cr–Cr", "distance_Å": 5.75, "neighbours": 2, "spins": "parallel", "J_meV": 0.18}, {"pair": "Cr–Cr", "distance_Å": 5.79, "neighbours": 4, "spins": "opposed", "J_meV": -1.59}, {"pair": "Cr–Cr", "distance_Å": 7.08, "neighbours": 2, "spins": "opposed", "J_meV": -0.04}, {"pair": "Cr–Cr", "distance_Å": 9.13, "neighbours": 4, "spins": "opposed", "J_meV": -0.06}, {"pair": "Cr–Cr", "distance_Å": 9.19, "neighbours": 4, "spins": "parallel", "J_meV": -0.05}]}, "structure": {"cell": {"a": 10.05, "b": 5.754, "c": 7.084, "beta": 90.65}, "sites": [["Ba", "2a", 0, 0, 0], ["Ba", "4i", 0.3328, 0, 0.6629], ["Cr", "2c", 0, 0, 0.5], ["Hf", "4i", 0.3329, 0, 0.1738], ["O", "2b", 0, 0.5, 0], ["O", "4e", 0.25, 0.25, 0], ["O", "4i", 0.1649, 0, 0.3397], ["O", "8j", 0.0779, 0.2379, 0.6578]], "relaxed_in": "r²SCAN+U (U = 1 eV on Cr)", "starting_structure": "a calculated one from the Alexandria database"}, "ground_state": {"method": "r²SCAN+U", "program": "dft", "energy_above_hull_meV_per_atom": 40, "magnetic_order": "antiferromagnetic"}, "notes_on_the_results": {"notes": ["They are fitted to E = −Σ J e·e over pairs of unit vectors, so a positive J favours parallel spins. There are 6 couplings, out to 9.2 Å, which take in those of longer bonds. Of the couplings, 1 is too small to tell from none, and taken as none. The fit misses the energies by 0.01 meV per spin, where those energies span 6.7 meV per spin.", "All of one atom's couplings add up to: Cr +6.86 meV. In such a sum each counts as positive where it favours this order. In the model, parallel spins lie 6.7 meV per spin above this order, with the structure held.", "In the model this order is stable against every small turn, so no spiral, canting or other order lies lower.", "In one direction its order has next to no stiffness, since its layers or chains are hardly coupled or since couplings cancel, and a lone layer or chain of such spins never quite orders. So the Monte Carlo's figure is only an estimate: the temperature at which the order spreads across the finite sample that was simulated, or across one of its layers. Whether and where the real crystal orders would depend on its anisotropy and on quantum fluctuations, which are left out.", "The remaining notes are on the crystal's structure and ground state.", "The crystal's relaxation began in space group P-3m1 with 15 atoms in the primitive cell, and didn't keep that symmetry.", "In our tests on oxides of tetravalent or pentavalent Cr, so narrow a gap in r²SCAN with a U was typically a quarter of HSE06's. So it may be several times too narrow, though the only one that we could set against measurement was too wide."]}, "run_times": {"this_property": ["r²SCAN+U single point, 15 runs (spin-polarised): from 22 s (30 atoms, 45 k-points) to 98 s (60 atoms, 36 k-points) on 16 vCPUs (AMD EPYC), summing to 14 min.", "UppASD, classical Heisenberg Monte Carlo temperature scan with the model's ground state and spin waves (2 spins and 16 couplings per cell, supercells of some thousands of spins): 16 s on 16 vCPUs (AMD EPYC).", "Together these used 3.7 vCPU-hours."]}}